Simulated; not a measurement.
{"fragment": "MoO2Br2", "formula": "MoO2Br2", "covered_by": "Br*, 4 in the cell, or 3.6 a nm²", "face": "Mo(110)", "about": "Part of a network of reactions for the thermal atomic layer deposition of Mo on itself. The slab was cut from the crystal at rev-vdW-DF2's lattice (a = 3.149 Å), and is 6.7 Å thick, with its lowest 50% of atoms held. In rev-vdW-DF2's tests of this slab with Cl, CO and an adatom, a finer k-mesh than the energies' moved an energy of adsorption by up to 0.03 eV (1.5%), a wider cell (where the site was the same) by 0.02 eV (0.8%), and more held layers by 0.02 eV (0.9%), where the percentages are of those energies' mean size. ", "method": "Plane-wave PAW DFT in our DFT code. rev-vdW-DF2 made the structures and vibrations, from starts that learned potentials proposed, and r²SCAN+rVV10, optB88-vdW and RPBE are single points on those structures. optB88-vdW is close kin to rev-vdW-DF2, so their agreement shows little. RPBE has no dispersion, so it binds large fragments too weakly, to the slab and to each other. A star marks what is adsorbed. Energies are electronic, with no zero-point energy unless they say so. PET-MAD ran with D3 dispersion. The slab is Mo64, with its lowest 32 atoms held, in a cell of 1.12 nm² by 22.5 Å, with a dipole correction. Its k-mesh is 2×2 shifted for structures and 3×3 for energies, which are extrapolated from a Gaussian smearing of 0.2 eV. Each energy had a search for lower electronic states. rev-vdW-DF2's also tested for a magnet, and the other methods have spin only where it found one. In a bond or a structure the slab's atoms are marked (s) and the layer's (l), and z is from the slab's highest atom under the layer alone. Atoms count as bonded within 1.22 times the sum of their covalent radii plus 0.1 Å, and hollows of different stacking aren't told apart. Wavenumbers are with the slab held still, so by the reduced mass the stretch of a bond to one of its atoms is too low, by up to about half where that atom is much the lighter. The layer is held still too, so the stretch of a heavy atom's bond to one of its light atoms can be several times too low. The layer's copies are spectators, and whatever the equation names is added to them. Every structure has that same count, which stay whole on the slab but are arranged anew, and its energy is taken against the layer alone, as its own search arranged it, which needn't be the lowest way. What is added can squeeze the spectators into the rest of a small cell, which can cost more than on a wide face at this coverage. Only a metal atom that is added, bare or in a complex, may bond to spectators, and not if one of its ligands is their like. Any other bond to one counts as another species, and so as another step. Whether such a layer would form, or last at a process's temperature, isn't tested here.", "the_layer_alone_in_rev-vdW-DF2": {"copies_by_their_bonds": {"Br to 3 Mo": 4}}, "known_errors": ["Against 9 binding energies of H, O and small molecules on Ru, Rh and Ir, derived from measurements, the mean absolute error was 0.33 eV (29% of the mean size) in rev-vdW-DF2, 0.49 (43%) in r²SCAN+rVV10, 0.33 (29%) in optB88-vdW and 0.29 (25%) in RPBE. In rev-vdW-DF2, all of them were too strong. RPBE's error is mostly that of NH₃ and two alkanes, which it binds too weakly or not at all. In rev-vdW-DF2, 7 differences between them of over 0.2 eV (0.61 on average) were 25% off, and 100% had the right sign. So rev-vdW-DF2 missed our pass mark (0.2 eV and 25%, with differences under 50% off and 85% right in sign). Trends between faces are barely tested. No measured case had a halogen, a precursor or a large ligand, or was on Mo or a compound.", "In all 26 whole reactions that were checked against tabulated enthalpies (of metal halides, carbonyls and RuO₄), all four methods put the way from the gaseous precursor to the film too far uphill, by a mean 1.6 to 1.9 eV a molecule (47% to 57% of the mean size). Their spread doesn't show this error, and how it's shared among the steps is unknown.", "That check is of clean faces. Among spectators only two values were checked, water's binding among O on Ru and CO's barrier to burning among O on Rh (with 0.44 of a layer, against the measured 0.5), and the mean absolute error was 0.18 eV (20% of the mean size) in rev-vdW-DF2, 0.33 (37%) in r²SCAN+rVV10, 0.18 (21%) in optB88-vdW and 0.27 (30%) in RPBE. These are too few for a pass.", "A lower arrangement may exist. A fragment that is no step's reactant has seldom had such a start.", "Of 161 random states and tops on covered faces, a search twice as long from another seed found one lower by over 0.1 eV for 29 (18%), by 1.12 eV at most, and only a higher one for 25. It found one for 1 of the 2 that had none.", "In 14 random cases with no spin in the narrower cells, VASP's r²SCAN+rVV10 gave the saddles' heights over their two ends within 0.008 eV of this program's on average (1.0% of their mean size), and 0.04 eV at worst."], "search": "The learned potential PET-MAD relaxed 56 starts, and then 32 changes to the lowest. The starts brought the free molecule down onto the layer or into a hole in it, or took its poses from the clean face, so a lower form may lie behind a barrier. Some were set aside, as it broke up (6 starts). Another learned potential relaxed the lowest again. DFT relaxed 5 of the proposed structures.", "reaction": "MoO2Br2(g) → MoO2Br2*", "its_energy_eV": {"covered": {"rev-vdW-DF2": -4.84, "r²SCAN+rVV10": -5.49, "optB88-vdW": -4.77, "RPBE": -2.41, "range": "3.08 eV, 70% of their mean size (0.72 eV without RPBE)", "signs": "agree"}, "clean": {"rev-vdW-DF2": -5.44, "r²SCAN+rVV10": -6.05, "optB88-vdW": -5.37, "RPBE": -3.3}}, "rise_from_the_clean_face_eV": {"rev-vdW-DF2": 0.6, "r²SCAN+rVV10": 0.55, "optB88-vdW": 0.6, "RPBE": 0.89, "range": "0.34 eV, 52% of their mean size (0.05 eV without RPBE)", "signs": "agree"}, "entrance": "PET-MAD pressed the molecule through the layer onto the slab and lifted it off in several ways, and DFT relaxed only the highest point of the lowest one or two, with the height of its centre held and springs that keep its bonds from stretching far, which can raise it. A point whose layer then moved by over 0.8 Å is passed over, so the easiest way in may be lower. It lay 3.3 Å from the slab, and at -0.52 eV against the free molecule in rev-vdW-DF2. So no clear barrier over the gas was seen, but the potential may hide one further in.", "in_rev-vdW-DF2": {"bonded": "Mo to 4 Mo; Br to 2 Mo; Br to 3 Mo; O to 2 Mo; O to 3 Mo", "bonded_on_the_clean_face": "Mo to 4 Mo; Br to 3 Mo; Br to 2 Mo; O to 2 Mo; O to 3 Mo", "bonds_to_the_slab_Å": {"Mo1–Mo(s)": [2.41, 2.64, 2.7, 3.11], "Br2–Mo(s)": [2.76, 2.94], "Br3–Mo(s)": [2.83, 2.87, 2.91], "O4–Mo(s)": [2.04, 2.13], "O5–Mo(s)": [2.08, 2.12, 2.2]}, "own_bonds_Å": {"Mo1–Br2": 2.67, "Mo1–Br3": 2.72, "Mo1–O4": 2.0, "Mo1–O5": 2.12}, "bader_charge_e": -2.27, "bader_charges_e": {"Mo1": 0.91, "Br2": -0.51, "Br3": -0.51, "O4": -1.06, "O5": -1.1}, "work_function_eV": {"the_layer_alone": 4.43, "with_it": 4.38}, "wavenumbers_cm-1": "54 60 86 100 109 114 166 196 231 296 338 374 420 498 525", "to_the_nearest_spectators_Å": ["O5–Br(l) 3.02", "Br3–Br(l) 3.56", "O4–Br(l) 3.59"], "structure_Å": "Mo1 0.00 0.00 1.83; Br2 0.05 2.59 2.50; Br3 2.67 -0.17 2.34; O4 -1.99 -0.09 1.63; O5 -0.01 -2.07 1.39; Mo(s) -2.26 1.20 0.08; Mo(s) -1.37 -1.33 0.00; Mo(s) 0.54 1.32 -0.11; Mo(s) 1.47 -1.39 0.03; Mo(s) -0.36 3.76 0.04; Mo(s) 3.24 1.20 -0.07; Mo(s) 4.08 -1.32 0.07; Mo(s) -0.41 -3.82 0.11; Br(l) 1.09 -4.79 2.10; Br(l) 5.53 -2.28 2.14; Br(l) -4.40 2.53 2.10"}, "doubts": ["Some of these results are doubtful; see the notes after them."], "notes_on_the_results": {"doubts": ["On PET-MAD 6 of 56 starts of MoO2Br2* broke up, so it may split where it reaches the slab, as most of those starts put it in a ready hole in the layer. Its state is only the lowest that stayed whole.", "On PET-MAD 97 of 112 starts of MoO2Br2* on the clean face broke up, so it may split as it lands. Its state is only the lowest that stayed whole."]}, "run_times": ["a search for a fragment's layers with the learned potential PET-MAD (78 atoms): 1,186 s on 16 vCPUs (AMD EPYC).", "anneals by molecular dynamics, and relaxations with a learned potential, and not DFT (68 atoms): 87 s on one shared H100.", "relaxations with a learned potential, and not DFT, 2 runs (68 to 73 atoms): 1 to 2 s each on one shared H100.", "rev-vdW-DF2 relaxation of a slab in our DFT code, 10 runs (68 to 73 atoms): 43 to 235 s each on 16 vCPUs (AMD EPYC, Intel Xeon).", "rev-vdW-DF2 single point on a slab in our DFT code, with a search for lower electronic states, 7 runs (68 to 73 atoms): 23 to 392 s each on 16 vCPUs (AMD EPYC).", "a search for a fragment's poses with the learned potential PET-MAD (69 atoms): 492 s on 16 vCPUs (AMD EPYC).", "a search for a fragment's poses among spectators with the learned potential PET-MAD (73 atoms): 461 s on 16 vCPUs (AMD EPYC).", "r²SCAN+rVV10 single point on a slab in our DFT code, with a search for lower electronic states, 4 runs (68 to 73 atoms): 98 to 321 s each on 16 vCPUs (AMD EPYC, Intel Xeon).", "optB88-vdW single point on a slab in our DFT code, with a search for lower electronic states, 4 runs (68 to 73 atoms): 29 to 67 s each on 16 vCPUs (AMD EPYC).", "RPBE single point on a slab in our DFT code, with a search for lower electronic states, 4 runs (68 to 73 atoms): 28 to 51 s each on 16 vCPUs (AMD EPYC).", "rev-vdW-DF2 force constants of an adsorbate by finite differences in our DFT code (73 atoms): 402 s on 16 vCPUs (AMD EPYC).", "rev-vdW-DF2 relaxation with a molecule's height held in our DFT code, with the learned potential PET-MAD choosing the steps, 2 runs (73 atoms): 157 to 271 s each on 16 vCPUs (AMD EPYC)."]}